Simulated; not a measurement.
{"formula": "BiCr3(BO3)4", "space_group": "R32", "property": "Bader charges", "method": {"name": "r²SCAN+U (U = 1 eV on Cr), with Bader's analysis of the density", "program": "our DFT code", "known_error": "In our tests on over 100 crystals, our DFT code's and VASP's mean charges of an element differed by 0.01 e in the median, and by about 0.3 e at most, in perchlorates, where our DFT code's match a calculation with all the electrons."}, "notes": ["A Bader charge is not an oxidation state: in a salt it's usually smaller, and in an alloy it also counts how the atoms share the space.", "Our own script averages the atoms' charges, and gives any maximum of the density on a bond between two like atoms of a non-metal or metalloid to those atoms.", "The values leave out spin–orbit coupling.", "The remaining notes are on the crystal's structure and ground state.", "In our tests on oxides, the gap in r²SCAN with a U missed measured ones by 0.5 eV on average, and was about as often too wide as too narrow.", "With spin–orbit coupling a gap in r²SCAN+U is usually too narrow, so it needn't be nearer the real one than the gap without.", "r²SCAN+U can choose the wrong magnetic order, or give one to a crystal that really has none."], "values": {"mean_charges_e": {"Bi": 2.08, "Cr": 1.96, "B": 2.42, "O": -1.47}, "mean_basin_volumes_Å3": {"Bi": 16.8, "Cr": 7.7, "B": 1.5, "O": 12.6}}, "structure": {"cell": {"a": 9.535, "c": 7.522}, "sites": [["Bi", "3a", 0, 0, 0], ["Cr", "9d", 0.5562, 0, 0], ["B", "3b", 0, 0, 0.5], ["B", "9e", 0.4431, 0, 0.5], ["O", "9e", 0.5879, 0, 0.5], ["O", "9e", 0.8552, 0, 0.5], ["O", "18f", 0.03, 0.218, 0.185]], "relaxed_in": "r²SCAN+U (U = 1 eV on Cr)", "starting_structure": "a calculated one from the Alexandria database"}, "ground_state": {"method": "r²SCAN+U", "program": "our DFT code", "energy_above_hull_meV_per_atom": 7, "magnetic_order": "ferromagnetic"}, "run_times": {"this_property": ["Our DFT code, r²SCAN+U single point with Bader charges (20 atoms, 256 k-points, spin-polarised): 38 s on 16 vCPUs (AMD EPYC)."]}}